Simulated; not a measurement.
{"formula": "Ag2AlF5", "space_group": "Cmcm", "property": "orbital make-up of the electronic states", "method": {"name": "r²SCAN, with Löwdin's projections of the states", "program": "our DFT code", "known_error": "In our tests on 61 crystals, our DFT code and VASP agreed within 0.05 eV on a centre and 1 point on a share nine times in ten, but another choice of orbitals often changes a share by 10 to 60% of itself, and typically moves a centre by 0.1 eV, or by 0.3 for an early metal's d and 0.7 for a metal's p."}, "notes": ["Our DFT code projects the states on free atoms' orbitals, made orthogonal by Löwdin's method, and our own script averages over energy, so counts and shares are approximate.", "A shell's centre is the mean energy of the middle 80% of its filled states, over all its element's atoms, and its marks are the means around their 10% and 90% points. Its count includes its share of the bonds, so a formally empty shell has one too.", "What a shell has below the lowest energy that is counted, as in the 2s bands of N, O and F, is left out, so its count can be short.", "Energies are from the valence-band top, and states are counted down to −12 eV. A shell may have gaps between its marks, so its centre is a mean and needn't be a level. Weight in a distant band can pull a mark far out, and the centre too.", "The shares of the highest filled and the lowest empty state are means over any states that are degenerate with them. Those within 0.3 eV can differ, since a flatter band nearby can outweigh that state.", "The remaining notes are on the crystal's structure and ground state.", "r²SCAN puts Cu's and Ag's filled d levels too high, so such a compound's gap is typically 1 to 2 eV too narrow, and can close."], "caution": "Some of these results are doubtful; see the notes after them.", "values": {"filled_shells": {"Ag 4d": {"electrons_per_atom": 9.9, "centre_eV": -1.04, "lower_mark_eV": -2.8, "upper_mark_eV": -0.4}, "Al 3p": {"electrons_per_atom": 0.5, "centre_eV": -5.4, "lower_mark_eV": -6.9, "upper_mark_eV": -3.4}, "F 2p": {"electrons_per_atom": 5.7, "centre_eV": -4.14, "lower_mark_eV": -6.0, "upper_mark_eV": -2.3}}, "shares_within_0.3_eV_of_the_valence_band_top_percent": {"Ag 4d": 80, "F 2p": 19, "the rest": 1}, "shares_within_0.3_eV_of_the_conduction_band_bottom_percent": {"Ag 4d": 6, "F 2p": 6, "Al 3p": 1, "the rest": 88}, "shares_of_the_highest_filled_state_percent": {"Ag 4d": 79, "F 2p": 21}, "shares_of_the_lowest_empty_state_percent": {"Ag 4d": 7, "F 2p": 3, "the rest": 90}}, "structure": {"cell": {"a": 3.657, "b": 12.526, "c": 9.961}, "sites": [["Ag", "8f", 0, 0.1293, 0.102], ["Al", "4c", 0, 0.85, 0.25], ["F", "4c", 0, 0.344, 0.25], ["F", "8f", 0, 0.0509, 0.6224], ["F", "8f", 0, 0.2523, 0.6213]], "relaxed_in": "r²SCAN", "starting_structure": "a calculated one from the Alexandria database"}, "ground_state": {"method": "r²SCAN", "program": "our DFT code", "energy_above_hull_meV_per_atom": 46, "magnetic_order": "none"}, "notes_on_the_results": {"notes": ["The rest of the states lies in shells that aren't named, such as most elements' outer s, or in no orbital, as between the atoms. At the conduction-band bottom it is so large that the named shells are a poor description. Most metals' empty p shells aren't projected on, so their neighbours' counts and shares take in part of that weight.", "The remaining notes are on the crystal's structure and ground state.", "The crystal lies 46 meV per atom above another structure of this formula, one from Alexandria in space group Immm."]}, "run_times": {"this_property": ["Our DFT code, r²SCAN single point with density of states (16 atoms, 147 k-points, 1,536-point k-mesh for the density of states): 22 s on 16 vCPUs (AMD EPYC)."]}}